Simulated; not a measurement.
{"material": "AgMg(110) on Hf-ended HfB₂(0001) (aluminium diboride structure)", "family": "metal films on borides", "design": {"metal": "AgMg(110)", "substrate": "HfB2(0001):Hf"}, "interface": "AgMg(110) on Hf-ended HfB₂(0001) (aluminium diboride structure)", "metal_structure": "caesium chloride", "model": "A clean film on a clean face, at 0 K. It is strained to a common cell with at least six of its atoms to a layer, and never to a smaller one or a multiple of that, even where the two lattices match, so it usually meets the face at many different sites. The work of adhesion is the work to part them, or twice the metal's surface energy if that is less. The contact angle follows from it by the Young–Dupré equation.", "method": "r²SCAN+rVV10 with PAW at 450 eV, in the DFT code. The learned potential PET-MAD searched for the face's reconstruction and the film's placing, and DFT relaxed the lowest that it found, with the ceramic's lower half held and the film's outer layers rigid. There is no dipole correction. Each material's crystal and surface energy, and an insulator's band edges, were calculated once beforehand, and aren't among this design's timed runs.", "check_against_measurements": {"summary": "The work of adhesion was compared with published wetting, mostly read at second hand (Samsonov 1973, Passerone 2006 and 2007, and others). Nearly all is of liquid drops, whose works were divided by 0.78, the median ratio of the liquids' measured tensions to the calculated surface energies. On 18 pairs, changes were 1.21 J/m² off, against 1.36 for predicting none. All 18 were calculated to wet fully, though 13 were measured at over 90°, perhaps on oxidised faces. Each value is then twice the metal's surface energy, whatever the substrate. With one disputed pair, Cu on TiB₂, the method is no better than predicting no change. The height is unchecked. Those pairs are all on TiB₂, ZrB₂ and HfB₂, so the other borides are unchecked, as are films of Sb, Bi and compounds.", "properties": {"work of adhesion": {"bar": "missed, with an error in a change of 1.21 J/m² where at most 0.45 was allowed, and 55% of signs right where 80% were needed", "least_change_taken_as_resolved": "1.3 J/m²"}}}, "warnings": ["The film is perfectly ordered, and none of its elements is let gather at a face. Its contact angle is only formal."], "work_of_adhesion_J_per_m2": 2.18, "work_to_part_J_per_m2": 3.04, "work_to_part_before_sides_relax_J_per_m2": 3.23, "work_to_part_by_PET_MAD_J_per_m2": 3.13, "given_back_as_sides_relax_J_per_m2": {"film": 0.18, "ceramic": 0.01}, "contact_angle_degrees": 0, "metal_surface_energy_J_per_m2": 1.09, "ceramic_surface_energy_mean_of_both_faces_J_per_m2": 4.41, "first_layer_above_highest_ceramic_atom_angstrom": 2.56, "first_layer_to_nearest_ceramic_atom": {"Ag–Hf": {"least_angstrom": 2.8, "mean_angstrom": 2.87, "film_atoms": 4, "film_atoms_near_the_least": 4, "near_means_within_angstrom": 0.35}, "Ag–B": {"least_angstrom": 4.12, "mean_angstrom": 4.22, "film_atoms": 4, "film_atoms_near_the_least": 4, "near_means_within_angstrom": 0.35}, "Mg–Hf": {"least_angstrom": 2.96, "mean_angstrom": 3.01, "film_atoms": 4, "film_atoms_near_the_least": 4, "near_means_within_angstrom": 0.35}, "Mg–B": {"least_angstrom": 4.33, "mean_angstrom": 4.39, "film_atoms": 4, "film_atoms_near_the_least": 4, "near_means_within_angstrom": 0.35}}, "in_the_top_angstrom_of_a_cell_of_the_bare_face": "1 Hf", "area_angstrom2": 59.5, "film_principal_strains": [0.042, -0.0664], "angle_as_laid_between_film_shortest_in_plane_bond_and_face_shortest_repeat_degrees": 13.9, "k_mesh": [5, 3, 1], "crystals": ["AgMg is indexed in Pm-3m, with a = 3.288 Å, as DFT relaxed it. It started from the Crystallography Open Database's entry 1509456, which PET-MAD relaxed first."], "structure_relaxed_by_PET_MAD": {"cell_angstrom": [[4.699, 2.713, 0.0], [-7.831, 8.138, 0.0], [0.0, 0.0, 29.179]], "elements": ["Hf", "Hf", "Hf", "Hf", "Hf", "Hf", "Hf", "B", "B", "B", "B", "B", "B", "B", "B", "B", "B", "B", "B", "B", "B", "Hf", "Hf", "Hf", "Hf", "Hf", "Hf", "Hf", "B", "B", "B", "B", "B", "B", "B", "B", "B", "B", "B", "B", "B", "B", "Hf", "Hf", "Hf", "Hf", "Hf", "Hf", "Hf", "B", "B", "B", "B", "B", "B", "B", "B", "B", "B", "B", "B", "B", "B", "Mg", "Mg", "Mg", "Mg", "Ag", "Ag", "Ag", "Ag", "Mg", "Mg", "Mg", "Mg", "Ag", "Ag", "Ag", "Ag", "Mg", "Mg", "Mg", "Mg", "Ag", "Ag", "Ag", "Ag", "Mg", "Mg", "Mg", "Mg", "Ag", "Ag", "Ag", "Ag"], "positions_angstrom": [[-4.734, 8.163, 14.036], [-3.101, 5.467, 14.058], [-1.544, 8.124, 14.066], [-1.555, 2.712, 14.042], [0.036, 5.433, 14.074], [-7.856, 8.12, 14.021], [1.546, 2.72, 14.066], [-4.694, 6.337, 12.361], [-3.124, 3.629, 12.363], [-1.552, 6.337, 12.359], [3.123, 3.619, 12.353], [0.003, 3.624, 12.36], [-3.134, 9.038, 12.359], [-6.276, 9.045, 12.353], [-3.131, 7.242, 12.361], [-1.555, 4.531, 12.365], [0.013, 7.241, 12.367], [-0.004, 1.809, 12.351], [1.568, 4.527, 12.356], [-6.269, 7.229, 12.354], [-4.712, 9.947, 12.349], [-4.7, 8.14, 10.626], [-3.128, 5.43, 10.627], [-1.564, 8.14, 10.626], [-1.566, 2.719, 10.626], [0.003, 5.431, 10.627], [-0.004, 0.0, 10.623], [1.563, 2.716, 10.623], [-4.698, 6.33, 8.891], [-3.132, 3.617, 8.891], [-1.566, 6.33, 8.891], [3.132, 3.617, 8.891], [0.0, 3.617, 8.891], [-3.132, 9.042, 8.891], [1.566, 0.904, 8.891], [-3.132, 7.234, 8.891], [-1.566, 4.521, 8.891], [0.0, 7.234, 8.891], [0.0, 1.808, 8.891], [1.566, 4.521, 8.891], [-6.265, 7.234, 8.891], [3.132, 1.808, 8.891], [-4.698, 8.138, 7.114], [-3.132, 5.425, 7.114], [-1.566, 8.138, 7.114], [-1.566, 2.713, 7.114], [-0.0, 5.425, 7.114], [0.0, 0.0, 7.114], [1.566, 2.713, 7.114], [-4.698, 6.33, 5.5], [-3.132, 3.617, 5.5], [-1.566, 6.33, 5.5], [3.133, 3.617, 5.5], [0.001, 3.617, 5.5], [-3.132, 9.043, 5.5], [1.567, 0.905, 5.5], [-3.133, 7.233, 5.5], [-1.567, 4.521, 5.5], [-0.001, 7.233, 5.5], [-0.001, 1.808, 5.5], [1.566, 4.521, 5.5], [-6.265, 7.233, 5.5], [3.132, 1.808, 5.5], [-1.352, 6.349, 16.706], [-5.794, 12.58, 16.698], [-4.073, 7.21, 16.728], [-2.656, 12.03, 16.675], [-2.01, 9.325, 16.56], [1.221, 7.036, 16.58], [-4.723, 10.014, 16.511], [-8.404, 11.878, 16.54], [-0.374, 8.176, 19.006], [-1.955, 4.057, 19.019], [-3.448, 9.527, 19.022], [-6.592, 10.916, 19.088], [-2.702, 6.784, 19.147], [0.364, 5.451, 18.953], [-5.815, 8.211, 18.933], [-4.221, 12.23, 19.052], [-1.128, 6.135, 21.354], [-5.827, 12.917, 21.354], [-4.261, 7.492, 21.354], [-2.695, 11.56, 21.354], [-1.912, 8.848, 21.354], [1.221, 7.492, 21.354], [-5.044, 10.204, 21.354], [-8.176, 11.56, 21.354], [-0.345, 8.17, 23.679], [-1.912, 4.101, 23.679], [-3.478, 9.526, 23.679], [-6.61, 10.882, 23.679], [-2.695, 6.813, 23.679], [0.438, 5.457, 23.679], [-5.827, 8.17, 23.679], [-4.261, 12.239, 23.679]]}, "structure_relaxed_by_DFT": {"cell_angstrom": [[4.699, 2.713, 0.0], [-7.831, 8.138, 0.0], [0.0, 0.0, 29.179]], "elements": ["Hf", "Hf", "Hf", "Hf", "Hf", "Hf", "Hf", "B", "B", "B", "B", "B", "B", "B", "B", "B", "B", "B", "B", "B", "B", "Hf", "Hf", "Hf", "Hf", "Hf", "Hf", "Hf", "B", "B", "B", "B", "B", "B", "B", "B", "B", "B", "B", "B", "B", "B", "Hf", "Hf", "Hf", "Hf", "Hf", "Hf", "Hf", "B", "B", "B", "B", "B", "B", "B", "B", "B", "B", "B", "B", "B", "B", "Mg", "Mg", "Mg", "Mg", "Ag", "Ag", "Ag", "Ag", "Mg", "Mg", "Mg", "Mg", "Ag", "Ag", "Ag", "Ag", "Mg", "Mg", "Mg", "Mg", "Ag", "Ag", "Ag", "Ag", "Mg", "Mg", "Mg", "Mg", "Ag", "Ag", "Ag", "Ag"], "positions_angstrom": [[-4.738, 8.162, 14.046], [-3.116, 5.449, 14.061], [-1.553, 8.12, 14.073], [-1.552, 2.716, 14.042], [0.033, 5.421, 14.074], [-7.859, 8.114, 14.028], [1.542, 2.718, 14.064], [-4.698, 6.331, 12.38], [-3.128, 3.623, 12.38], [-1.559, 6.333, 12.379], [3.124, 3.616, 12.373], [-0.001, 3.62, 12.375], [-3.136, 9.037, 12.376], [-6.275, 9.041, 12.372], [-3.133, 7.237, 12.378], [-1.562, 4.527, 12.38], [0.006, 7.237, 12.383], [-0.006, 1.807, 12.368], [1.566, 4.523, 12.373], [-6.27, 7.228, 12.374], [-4.71, 9.945, 12.367], [-4.701, 8.138, 10.644], [-3.131, 5.427, 10.646], [-1.565, 8.137, 10.645], [-1.567, 2.715, 10.644], [0.002, 5.428, 10.643], [-0.003, -0.002, 10.642], [1.562, 2.714, 10.639], [-4.698, 6.33, 8.891], [-3.132, 3.617, 8.891], [-1.566, 6.33, 8.891], [3.132, 3.617, 8.891], [0.0, 3.617, 8.891], [-3.132, 9.042, 8.891], [1.566, 0.904, 8.891], [-3.132, 7.234, 8.891], [-1.566, 4.521, 8.891], [0.0, 7.234, 8.891], [0.0, 1.808, 8.891], [1.566, 4.521, 8.891], [-6.265, 7.234, 8.891], [3.132, 1.808, 8.891], [-4.698, 8.138, 7.114], [-3.132, 5.425, 7.114], [-1.566, 8.138, 7.114], [-1.566, 2.713, 7.114], [0.0, 5.425, 7.114], [0.0, 0.0, 7.114], [1.566, 2.713, 7.114], [-4.698, 6.33, 5.5], [-3.132, 3.617, 5.5], [-1.566, 6.33, 5.5], [3.133, 3.617, 5.5], [0.001, 3.617, 5.5], [-3.132, 9.043, 5.5], [1.567, 0.905, 5.5], [-3.133, 7.233, 5.5], [-1.567, 4.521, 5.5], [-0.001, 7.233, 5.5], [-0.001, 1.808, 5.5], [1.566, 4.521, 5.5], [-6.265, 7.233, 5.5], [3.132, 1.808, 5.5], [-1.35, 6.3, 16.704], [-5.796, 12.579, 16.682], [-4.065, 7.229, 16.768], [-2.615, 12.006, 16.691], [-1.992, 9.289, 16.579], [1.222, 7.038, 16.596], [-4.702, 10.03, 16.485], [-8.378, 11.823, 16.554], [-0.377, 8.158, 18.959], [-1.966, 4.049, 18.99], [-3.453, 9.52, 19.004], [-6.574, 10.914, 19.058], [-2.702, 6.772, 19.134], [0.363, 5.425, 18.959], [-5.811, 8.202, 18.943], [-4.204, 12.238, 19.019], [-1.129, 6.129, 21.332], [-5.828, 12.911, 21.332], [-4.262, 7.486, 21.332], [-2.696, 11.555, 21.332], [-1.912, 8.842, 21.332], [1.22, 7.486, 21.332], [-5.045, 10.198, 21.332], [-8.177, 11.555, 21.332], [-0.346, 8.164, 23.657], [-1.912, 4.095, 23.657], [-3.479, 9.52, 23.657], [-6.611, 10.877, 23.657], [-2.696, 6.808, 23.657], [0.437, 5.451, 23.657], [-5.828, 8.164, 23.657], [-4.262, 12.233, 23.657]]}, "work_of_adhesion_is_capped": "The calculated work to part is larger than the metal's own work of cohesion, so the work of adhesion is the latter. The work to part is the interface's, and a margin of under about 0.1 J/m² doesn't settle which would break first.", "run_times": ["search of a film's placings with PET-MAD (95 atoms): 41 s on 16 vCPUs (AMD EPYC).", "r²SCAN+rVV10 relaxation of a slab, 5 runs (32 to 95 atoms): 66 to 306 s each on 16 vCPUs (AMD EPYC, Intel Xeon)."]}